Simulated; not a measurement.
{"formula": "SrY2O4", "space_group": "Pnma", "property": "point defect", "of": {"defect": "Cl on O's site", "site": ["O", "4c", 0.075, 0.25, 0.5773]}, "method": {"name": "HSE06 supercell at one k-point, with the atoms relaxed from where r²SCAN left them after a search in PBEsol, and corrected for its size, with r²SCAN's changes of energy in a larger supercell of 168 atoms", "program": "VASP 6.6.1, with our DFT code for the band gap and the permittivities, and pydefect 0.10.1 for the correction", "known_error": "Twenty donors' levels were 0.13 eV from measured ones on average, but the eight deeper than 0.1 eV were 0.3 off and the worst 1.2; those tests had no larger supercell and no relaxation in the hybrid."}, "notes": ["Only the nearest neighbours are listed, so longer bonds may be left out. An element's sites are numbered in the order in which the structure lists them.", "The remaining notes are on the crystal's structure and ground state.", "The gap in r²SCAN is typically 20 to 30% too narrow, by our tests."], "caution": "Some of these results are doubtful; see the notes after them.", "structure": {"cell": {"a": 10.072, "b": 3.409, "c": 11.92}, "sites": [["Sr", "4c", 0.2472, 0.25, 0.1496], ["Y", "4c", 0.0769, 0.25, 0.3879], ["Y", "4c", 0.0771, 0.25, 0.8895], ["O", "4c", 0.075, 0.25, 0.5773], ["O", "4c", 0.2886, 0.25, 0.8249], ["O", "4c", 0.3742, 0.25, 0.5199], ["O", "4c", 0.4853, 0.25, 0.2839]], "relaxed_in": "r²SCAN", "starting_structure": "a measured one from the Crystallography Open Database"}, "values": {"host_band_gap_eV": 5.34, "stable_charges": [1, 0], "further_charges_may_be_stable": true, "transition_levels": [{"charges": "+1/0", "above_valence_band_eV": null, "below_conduction_band_eV": null}]}, "ground_state": {"method": "r²SCAN", "program": "our DFT code", "energy_above_hull_meV_per_atom": 0, "magnetic_order": "none"}, "notes_on_the_results": {"notes": ["Charges from +1 to −1 were calculated, in a supercell of 84 atoms whose images lie 10.1 Å apart. There, at one mean-value k-point, away from Γ, VASP relaxed 37 defect structures with PBEsol, and then, with r²SCAN, the best at each charge that the defect held. A relaxation stops, often at its first step in the second functional, once it is predicted to gain under 4 meV more in the first or 8 meV in the second, and that gain is counted. One that runs out of steps may have up to 50 meV left. The size correction (after Kumagai and Oba) uses a static permittivity of 17 to 22 by axis. Each of three sites of O had its own search through the charges. The numbers here are for the site O1, on which the defect costs least in r²SCAN, to within 0.05 eV, at a charge of 0. Of the four sites that O has, only three were calculated.", "VASP then relaxed the perfect cell and two of the defect's structures in HSE06, on the same lattice. The perfect cell's atoms moved by up to 0.02 Å, which gained 0.03 eV, and the defect's structures were given the same moves beforehand. The valence-band top is the perfect cell's highest level, moved by r²SCAN's step from its k-point to the true top. The gap of 5.34 eV is HSE06's by our DFT code on r²SCAN's structure, plus the 0.03 eV by which relaxing widened it at the cell's k-point.", "With r²SCAN, VASP also relaxed the states that are stable or nearly so in a larger supercell, of 168 atoms whose images lie 14.4 Å apart, and corrected them likewise. That changed their energies by −0.10 eV at +1 and 0.00 eV at 0. HSE06 wasn't run in that cell, and its energies at those charges are given the same changes.", "As the Fermi level rises through the gap, the defect's charge goes from +1 to 0. (+1/0) isn't settled: at a charge of 0, the study in r²SCAN, with self-interaction taken out, traps its electron, and the hybrid binds it less than that study does, and by under 0.6 eV if at all, starting from a structure from that study. It isn't known whether the defect can turn negative.", "Counting from the valence-band top, the study from r²SCAN's energies, in HSE06's gap of 5.31 eV on r²SCAN's structure, has (+1/0) at 4.92 eV. That study's energy at a charge of 0 isn't plain r²SCAN's, whose self-interaction tends to spread a carrier. The trapped electron's energy is taken from its orbital, as calculated in the same structure without that carrier. Not all of that study's levels are settled.", "At a charge of +1, it has 3 Y at 2.63 to 2.66 Å, 2 Sr at 2.71 Å and 5 O at 2.96 to 3.06 Å, where O had 3 Y at 2.25 to 2.32 Å, 2 Sr at 2.62 Å and 5 O at 2.92 to 3.10 Å.", "The defect's own relaxation in HSE06 gained 0.00 eV at +1. With self-interaction taken out, the study in r²SCAN traps an electron 0.39 eV from the conduction-band bottom, at a charge of 0. Methods can differ by half an eV or more on such a carrier, even on one structure.", "At a charge of −1 the extra electrons spread widely from each of the search's usual starting structures that settled in PBEsol, whose conduction band lies too low. So four distorted starting structures were relaxed again at a k-point where that band lies 0.69 eV higher. None gave a settled structure with those electrons localised in the gap. A DX centre isn't ruled out.", "The levels on the other sites are only for information, and are from r²SCAN's energies in the first supercell, counted from HSE06's valence-band top. On O4 it costs 0.01 eV less in mid-gap, and has (+1/0) at 4.89 eV. On O2 it costs 0.12 eV more in mid-gap, and has (+1/0) at 4.93 eV.", "These further numbers aren't settled. A state at a charge of 0 isn't counted, since a carrier is bound less than in r²SCAN with its self-interaction taken out. If it is counted, then by HSE06's own states, at +1 and 0, (+1/0) lies 0.08 eV below the conduction-band bottom.", "No starting structure put a second electron into the first one's distortion, so a state with two may lie lower than any here, which would deepen its level or add one.", "HSE06 often makes so wide a gap too narrow, by a few tenths of an eV or, in the widest, by over 2 eV, so levels may lie further from one edge or both than is given, and one just inside the true gap may be missed."]}, "run_times": {"this_property": ["Our DFT code, r²SCAN single point (28 atoms, 24 k-points): 5 s on 16 vCPUs (AMD EPYC).", "Our DFT code, HSE06 single point with band energies (28 atoms, 12 k-points, bands at 5 k-points): 2.6 min on 16 vCPUs (AMD EPYC).", "Our DFT code, r²SCAN single point with band energies (28 atoms, 48 k-points, bands at 4 k-points): 25 s on 4 vCPUs (Intel Xeon 6975P-C).", "Our DFT code, r²SCAN DFPT Γ-point phonons, permittivity and Born charges with their ground state (28 atoms, 24 k-points, further k-points of its own for the field's response): 80 s on 16 vCPUs (AMD EPYC).", "pydefect, finite-size charge corrections, 50 runs: 2 to 8 s each on 4 vCPUs, summing to 2.7 min.", "Its runs, timed or not, include those on the perfect crystal, and the semilocal search for the defect's structures."]}}